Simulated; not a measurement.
{"formula": "YIrO4", "space_group": "P2_1/c", "property": "magnetic ordering temperature, exchange couplings and magnons", "method": {"name": "r²SCAN linear response, with a classical Monte Carlo", "program": "The DFT code and UppASD 6.0.2", "known_error": "On insulators it came within a fifth of the measured ordering temperature for 10 of 16 in our first test, but within a quarter for only 3 of 11 in a second, where it gave 0.5 to 5 times the measured one."}, "notes": ["The spins are turned slightly, with all the electrons free to relax, and the energy is mapped on E = −Σ J e·e over pairs of unit vectors, so a positive J favours parallel spins.", "The magnons are from linear spin-wave theory without anisotropy.", "The response is on a k-mesh of 90 points, with 252 empty bands and a smearing of 0.05 eV.", "The Curie–Weiss temperature is much rougher than an ordering temperature, and can have the wrong sign where couplings compete.", "A coupling's neighbours are the number of such pairs that an atom of its first site has, on average.", "With the same couplings, quantum spins S would have mean-field and Curie–Weiss temperatures (S + 1)/S times as large as these classical ones.", "An element's sites are numbered as they come in the structure.", "The values leave out spin–orbit coupling.", "The remaining notes are on the crystal's structure and ground state.", "The ground state's two gaps alone don't show whether spin–orbit coupling has inverted the bands.", "The magnetic orders were compared without spin–orbit coupling, which is strong on Ir, and can change which is lowest.", "r²SCAN can choose the wrong magnetic order, or give one to a crystal that really has none."], "caution": "The crystal's structure or ground state is in some doubt; see the notes after the results.", "structure": {"cell": {"a": 7.523, "b": 5.334, "c": 7.336, "beta": 98.94}, "sites": [["Y", "4e", 0.1524, 0.2204, 0.392], ["Ir", "4e", 0.338, 0.7292, 0.1994], ["O", "4e", 0.1121, 0.5257, 0.1763], ["O", "4e", 0.1873, 0.0123, 0.1205], ["O", "4e", 0.3327, 0.6228, 0.9445], ["O", "4e", 0.4399, 0.0976, 0.8049]], "relaxed_in": "r²SCAN", "starting_structure": "a calculated one from the Alexandria database"}, "values": {"neel_temperature_K": 244, "mean_field_temperature_K": 470, "curie_weiss_temperature_K": 189, "model_keeps_the_order": true, "magnon_bandwidth_meV": 265, "fastest_magnon_speed_km_per_s": 29, "slowest_magnon_speed_km_per_s": 14, "mean_spins_with_what_they_induce_μB": {"Ir": 1.7}, "chief_couplings": [{"pair": "Ir–Ir", "distance_Å": 3.61, "neighbours": 2, "spins": "parallel", "J_meV": 44.6}, {"pair": "Ir–Ir", "distance_Å": 3.67, "neighbours": 2, "spins": "opposed", "J_meV": -20.3}, {"pair": "Ir–Ir", "distance_Å": 5.01, "neighbours": 1, "spins": "opposed", "J_meV": 3.7}, {"pair": "Ir–Ir", "distance_Å": 5.29, "neighbours": 1, "spins": "opposed", "J_meV": 2.8}, {"pair": "Ir–Ir", "distance_Å": 5.33, "neighbours": 2, "spins": "parallel", "J_meV": -4.2}, {"pair": "Ir–Ir", "distance_Å": 6.18, "neighbours": 1, "spins": "opposed", "J_meV": -1.5}, {"pair": "Ir–Ir", "distance_Å": 7.34, "neighbours": 2, "spins": "parallel", "J_meV": 3.0}]}, "ground_state": {"method": "r²SCAN", "program": "dft", "energy_above_hull_meV_per_atom": 11, "magnetic_order": "antiferromagnetic"}, "notes_on_the_results": {"notes": ["In this calculation it is an insulator. The moments on O2 (0.12 μB) and O4 (0.29 μB) count as induced, and not as spins.", "All of one atom's couplings add up to: Ir +122 meV. In such a sum each counts as positive where it favours this order. The model fades them out between 7 and 14 Å, and each sum is of the faded ones, though the chief couplings are given whole. In the model, parallel spins lie 36 meV per spin above this order, with the structure held.", "In the model this order is stable against every small turn, so no spiral, canting or other order lies lower.", "The remaining notes are on the crystal's structure and ground state.", "Without a U, the gap in r²SCAN of a compound with moments on an open d shell can be several times too narrow.", "By the formula's charges, its Ir has four 5d electrons, and in an octahedron spin–orbit coupling usually leaves such an ion with no moment (J = 0). So the real crystal may well have no moments on Ir, and no order of them. In our tests K₂OsBr₆ and Ba₂YIrO₆ kept their moments even with the coupling, though both are really non-magnetic (Warzanowski et al., doi:10.1103/PhysRevB.108.125120, 2023; and Hammerath et al., arXiv:1707.06027, 2017)."]}, "run_times": {"this_property": ["r²SCAN single point (24 atoms, 54 k-points, spin-polarised, light settings): 16 s on 16 vCPUs (AMD EPYC).", "r²SCAN single point with exchange couplings (24 atoms, 90 k-points, spin-polarised): 19 min on 16 vCPUs (AMD EPYC).", "UppASD, classical Heisenberg Monte Carlo temperature scan with the model's ground state and spin waves (4 spins and 310 couplings per cell, supercells of some thousands of spins): 18 s on 16 vCPUs (Intel Xeon).", "Together these used 5.2 vCPU-hours."]}}